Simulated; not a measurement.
{"material": "amorphous SiO₂/largely crystalline HfO₂ with an oxide layer of 50% La and 50% Nb", "family": "dipole layers between amorphous silica and largely crystalline hafnia", "design": {"dopant": "La", "codopant": "Nb", "share": 50}, "added_cations_1e14_per_cm2": {"La": 3.63, "Nb": 3.63}, "method": "Learned potentials made this structure. NEP89 quenched the two films, and PET-MAD relaxed them, and then, with every mass set to 25 u, melted the middle of the stack at 5000 K, held it at 3200 K for 4.5 ps, cooled it to 1400 K in 9 ps and then to 100 K, and relaxed it. r²SCAN at 500 eV (PAW, Γ point, dipole correction) then relaxed it for up to 12 steps, towards 0.12 eV/Å. Atoms tagged 0 stayed where the potentials put them, and those tagged 2 moved as one body. The undoped stacks' and crystalline oxides' values were calculated beforehand in the DFT code, with the same PAW files. A threshold shift is the vacuum step of a blank, which is the same stack with a layer of HfO₂, less this stack's.", "check_against_measurements": "This method missed its check: for six elements, differences between mean shifts were 0.32 V off, where 0.25 was allowed and predicting no change gives 0.44. That supports a large change's direction, and not its size. The other quantities are unchecked. No measured shift was compared for Nb.", "limits": "There is no silicon channel, gate metal or fixed charge, and the layer was put at the interface by hand. The potentials have no explicit long-range electrostatics. PET-MAD's energies favour large dipoles more than r²SCAN's do, so it probably exaggerates differences between layers. The slab's free faces can set its gap. The melt's height is fixed by an assumed volume for each oxide, which the added thickness mostly repeats.", "note": "This is one small glass. Its step scatters from glass to glass by 0.6 to 1.2 V, depending on the layer, so only the mean of many is a prediction. A state's shares are as the DFT code divides it among the atoms, and another division would give other shares.", "zero_of_the_shifts": "The blank only adds HfO₂ to HfO₂, which should shift nothing, yet its vacuum step lies 0.26 ± 0.05 V from that of the stack with no layer, for an unknown cause. So the zero of these shifts is unsure by about that much, and those from the blank were mostly more negative than the measured ones.", "threshold_shift_of_all_cells_V": {"mean": -0.347, "standard_error": 0.067, "cells": 127, "mean_from_the_stack_with_no_layer": -0.077}, "r2SCAN": {"vacuum_step_hafnia_less_silica_eV": -0.783, "slab_gap_eV": 3.425, "highest_filled_state_shares": {"O": 0.96, "Si": 0.0, "Hf": 0.04, "La": 0.0, "Nb": 0.0}, "lowest_empty_state_shares": {"O": 0.3, "Si": 0.01, "Hf": 0.05, "La": 0.02, "Nb": 0.61}, "threshold_shift_V": -0.185, "largest_force_left_eV_per_angstrom": 0.087, "dopants": {"La": {"effective_coordination_number": 5.2, "oxygen_bond_angstrom": 2.406, "share_of_its_oxygens_on_Si": 0.29, "share_of_its_oxygens_on_Hf": 0.62}, "Nb": {"effective_coordination_number": 4.45, "oxygen_bond_angstrom": 1.905, "share_of_its_oxygens_on_Si": 0.32, "share_of_its_oxygens_on_Hf": 0.47}}, "Si_O_Si_bridges": 42, "oxygens_on_one_Si": 12, "O_O_bonds": 0}, "structure_from_the_learned_potentials": {"cell_angstrom": [10.5, 10.5, 30.0], "elements": "O O O Si O O Si O O Si Si Si O O Si Si O Si O Si O Si Si Si O O Si O Si O O O Si Si O O Si O O Si O O Si O O O O O O O O O O Si O Si Si O O Si O O O O O O O O Si O O O O Hf Hf O O O O O O O O Hf Hf O O Hf O O O Hf O O O O Hf Hf O O O O Hf O Hf O O O Hf O Hf Hf O O O O O Hf Hf Hf O O O Hf Hf O O Hf O Hf O O O Hf O Hf O O O O Hf O Hf O O O O La Nb O La Nb O O O O O O La O O O La Nb O O O Nb", "tags": "011011110011110001000010000011011101011110111101000011001110011110001010212112212221211212111111112222111222212212111221122122111222221121122211111111111111111111111111", "positions_angstrom": [[9.99, 1.163, 5.522], [6.906, 1.357, 10.986], [6.11, 1.618, 13.615], [6.334, 0.602, 7.311], [9.237, 7.566, 11.834], [4.88, 9.561, 13.41], [5.234, 0.457, 14.23], [10.182, 8.324, 9.48], [8.33, 4.993, 8.014], [7.31, 4.896, 9.278], [0.168, 1.926, 9.451], [4.426, 8.69, 10.072], [8.202, 9.583, 10.795], [0.394, 3.181, 10.481], [10.016, 8.405, 7.902], [2.273, 7.023, 7.132], [2.165, 5.665, 6.234], [8.23, 6.285, 11.756], [5.89, 4.426, 8.598], [10.462, 2.546, 6.311], [2.137, 4.033, 8.303], [7.879, 7.685, 6.088], [2.974, 4.595, 12.176], [8.198, 4.75, 6.397], [9.816, 9.944, 7.401], [5.176, 10.099, 6.759], [4.969, 8.501, 6.981], [7.59, 0.715, 6.293], [8.269, 2.224, 10.981], [7.473, 6.17, 10.269], [8.616, 7.689, 7.526], [7.214, 6.067, 12.954], [0.225, 4.604, 11.205], [9.63, 8.832, 10.902], [2.608, 6.528, 8.657], [7.779, 3.639, 10.286], [9.007, 10.452, 6.076], [1.316, 2.378, 13.846], [1.312, 4.657, 12.435], [6.912, 10.41, 10.278], [0.401, 10.434, 14.588], [3.49, 7.952, 6.537], [0.202, 9.708, 18.427], [7.571, 7.224, 18.95], [9.239, 1.403, 9.978], [3.492, 3.141, 12.684], [8.546, 9.016, 5.325], [9.331, 5.037, 11.858], [6.987, 0.029, 8.676], [0.841, 7.789, 7.181], [8.214, 6.169, 5.554], [1.482, 3.083, 5.95], [3.191, 4.718, 10.581], [2.731, 1.802, 13.283], [6.249, 7.796, 6.243], [5.566, 3.624, 7.199], [2.189, 5.202, 9.415], [4.641, 7.224, 14.695], [1.351, 0.867, 9.696], [2.477, 4.132, 6.718], [10.492, 2.224, 7.893], [8.873, 2.323, 12.498], [5.484, 9.782, 10.61], [2.917, 9.373, 10.18], [5.689, 4.396, 15.417], [5.664, 2.043, 7.512], [4.088, 3.887, 6.571], [4.992, 8.235, 8.57], [1.811, 10.355, 10.883], [6.736, 4.058, 6.15], [0.752, 5.616, 10.068], [9.41, 3.754, 5.967], [3.438, 0.294, 22.662], [6.092, 8.822, 19.439], [2.026, 5.551, 23.146], [10.07, 8.576, 19.437], [2.05, 8.984, 21.1], [8.647, 2.053, 24.626], [8.649, 9.048, 24.627], [4.165, 9.393, 19.761], [0.911, 0.302, 22.861], [6.162, 3.803, 22.862], [0.589, 9.052, 24.673], [6.259, 5.62, 19.394], [9.943, 0.301, 24.254], [2.074, 2.091, 21.046], [6.521, 0.199, 18.577], [2.027, 9.051, 23.147], [7.556, 2.313, 20.769], [8.648, 5.553, 24.629], [10.115, 3.553, 19.014], [8.827, 3.945, 20.507], [7.427, 8.871, 20.991], [2.693, 3.959, 18.755], [7.567, 5.581, 21.03], [5.438, 8.484, 17.584], [3.13, 7.411, 20.443], [9.053, 3.739, 17.131], [8.69, 7.296, 22.669], [3.397, 9.049, 24.62], [8.691, 0.297, 22.67], [0.588, 2.052, 24.674], [9.92, 1.888, 14.444], [4.365, 1.582, 19.905], [9.633, 7.197, 16.844], [6.163, 0.304, 22.861], [3.437, 3.798, 22.663], [0.909, 3.801, 22.858], [4.69, 7.301, 24.248], [10.068, 5.749, 20.379], [7.278, 9.052, 23.154], [2.025, 2.052, 23.146], [7.736, 2.119, 17.398], [5.836, 2.052, 24.675], [8.189, 8.683, 16.539], [0.222, 5.451, 17.272], [2.073, 6.951, 18.877], [4.69, 0.3, 24.247], [9.943, 3.801, 24.252], [1.146, 5.195, 19.091], [2.425, 5.434, 20.957], [0.912, 7.301, 22.86], [6.164, 7.303, 22.863], [3.466, 3.485, 20.501], [4.69, 3.801, 24.247], [5.837, 5.551, 24.675], [2.789, 9.329, 15.934], [6.376, 2.232, 19.121], [5.105, 7.049, 20.182], [7.277, 2.052, 23.153], [3.395, 2.05, 24.617], [3.397, 5.553, 24.618], [0.59, 5.55, 24.673], [9.942, 7.3, 24.252], [5.135, 5.608, 17.699], [8.858, 7.435, 20.557], [3.439, 7.297, 22.662], [7.609, 4.133, 18.813], [9.436, 0.139, 17.947], [8.688, 3.8, 22.67], [7.278, 5.552, 23.155], [5.837, 9.054, 24.674], [2.828, 0.283, 20.509], [1.549, 0.0, 18.898], [0.042, 2.686, 16.229], [0.484, 8.808, 17.07], [5.86, 0.042, 15.728], [6.351, 7.066, 16.058], [7.859, 0.148, 16.836], [2.192, 8.311, 13.476], [6.96, 3.721, 13.555], [4.465, 4.106, 16.735], [4.433, 7.563, 11.24], [0.146, 7.194, 15.144], [2.86, 4.305, 15.88], [5.348, 3.94, 20.013], [4.94, 2.448, 17.457], [0.429, 9.656, 11.468], [0.94, 4.771, 14.949], [8.893, 3.683, 14.846], [2.47, 0.704, 12.106], [3.688, 1.138, 14.442], [4.141, 10.476, 17.333], [3.985, 7.828, 13.14], [8.474, 0.717, 15.237], [8.299, 5.704, 16.579], [3.508, 5.807, 13.022], [1.254, 8.932, 15.081]]}, "structure_after_r2SCAN": {"cell_angstrom": [10.5, 10.5, 30.0], "elements": "O O O Si O O Si O O Si Si Si O O Si Si O Si O Si O Si Si Si O O Si O Si O O O Si Si O O Si O O Si O O Si O O O O O O O O O O Si O Si Si O O Si O O O O O O O O Si O O O O Hf Hf O O O O O O O O Hf Hf O O Hf O O O Hf O O O O Hf Hf O O O O Hf O Hf O O O Hf O Hf Hf O O O O O Hf Hf Hf O O O Hf Hf O O Hf O Hf O O O Hf O Hf O O O O Hf O Hf O O O O La Nb O La Nb O O O O O O La O O O La Nb O O O Nb", "tags": "011011110011110001000010000011011101011110111101000011001110011110001010212112212221211212111111112222111222212212111221122122111222221121122211111111111111111111111111", "positions_angstrom": [[9.99, 1.163, 5.522], [6.816, 1.359, 10.898], [5.862, 1.276, 13.477], [6.334, 0.602, 7.311], [9.14, 7.525, 11.876], [4.493, 9.378, 13.243], [4.906, 0.199, 14.116], [10.099, 8.243, 9.479], [8.33, 4.993, 8.014], [7.31, 4.896, 9.278], [0.145, 1.902, 9.445], [4.367, 8.635, 10.059], [8.138, 9.566, 10.81], [0.379, 3.127, 10.502], [10.016, 8.405, 7.902], [2.273, 7.023, 7.132], [2.165, 5.665, 6.234], [8.202, 6.18, 11.828], [5.89, 4.426, 8.598], [10.462, 2.546, 6.311], [2.137, 4.033, 8.303], [7.879, 7.685, 6.088], [2.984, 4.442, 12.163], [8.198, 4.75, 6.397], [9.816, 9.944, 7.401], [5.176, 10.099, 6.759], [4.969, 8.501, 6.981], [7.59, 0.715, 6.293], [8.207, 2.182, 10.893], [7.471, 6.125, 10.317], [8.616, 7.689, 7.526], [7.187, 5.862, 13.005], [0.248, 4.571, 11.211], [9.539, 8.76, 10.901], [2.608, 6.528, 8.657], [7.77, 3.624, 10.257], [9.007, 10.452, 6.076], [0.996, 2.128, 13.689], [1.35, 4.642, 12.436], [6.84, 10.369, 10.27], [-0.028, 10.088, 14.195], [3.49, 7.952, 6.537], [-0.317, 9.273, 18.172], [7.01, 6.708, 18.759], [9.199, 1.376, 9.911], [3.33, 2.939, 12.663], [8.546, 9.016, 5.325], [9.376, 4.99, 11.903], [6.987, 0.029, 8.676], [0.841, 7.789, 7.181], [8.214, 6.169, 5.554], [1.482, 3.083, 5.95], [3.17, 4.608, 10.56], [2.477, 1.638, 13.239], [6.249, 7.796, 6.243], [5.566, 3.624, 7.199], [2.2, 5.191, 9.417], [4.248, 7.229, 14.725], [1.302, 0.814, 9.642], [2.477, 4.132, 6.718], [10.492, 2.224, 7.893], [8.73, 2.217, 12.425], [5.426, 9.724, 10.615], [2.851, 9.309, 10.083], [5.303, 4.034, 15.248], [5.664, 2.043, 7.512], [4.088, 3.887, 6.571], [4.992, 8.235, 8.57], [1.736, 10.261, 10.801], [6.736, 4.058, 6.15], [0.758, 5.581, 10.068], [9.41, 3.754, 5.967], [2.961, -0.221, 22.455], [5.6, 8.332, 19.243], [1.548, 5.035, 22.94], [9.544, 7.865, 18.864], [1.536, 8.472, 20.899], [8.169, 1.537, 24.419], [8.171, 8.533, 24.42], [3.662, 8.888, 19.569], [0.433, -0.214, 22.654], [5.684, 3.287, 22.655], [0.111, 8.536, 24.466], [5.73, 5.11, 19.242], [9.465, -0.215, 24.047], [1.578, 1.584, 20.847], [6.024, -0.271, 18.432], [1.549, 8.535, 22.94], [7.079, 1.824, 20.564], [8.17, 5.037, 24.422], [9.644, 3.097, 18.802], [8.352, 3.44, 20.288], [6.997, 8.37, 20.775], [2.232, 3.489, 18.531], [7.099, 5.095, 20.829], [4.984, 8.065, 17.388], [2.646, 6.923, 20.247], [8.523, 3.315, 16.918], [8.212, 6.78, 22.462], [2.919, 8.533, 24.413], [8.213, -0.219, 22.464], [0.11, 1.536, 24.468], [9.553, 1.525, 14.29], [3.834, 1.08, 19.65], [9.291, 6.852, 16.796], [5.685, -0.212, 22.654], [2.959, 3.283, 22.456], [0.431, 3.285, 22.652], [4.212, 6.785, 24.041], [9.592, 5.254, 20.199], [6.801, 8.537, 22.947], [1.547, 1.537, 22.939], [7.245, 1.66, 17.239], [5.358, 1.536, 24.468], [7.742, 8.25, 16.416], [-0.158, 5.077, 17.107], [1.619, 6.474, 18.672], [4.212, -0.215, 24.04], [9.465, 3.285, 24.046], [0.679, 4.713, 18.908], [1.934, 4.924, 20.751], [0.434, 6.785, 22.654], [5.686, 6.787, 22.656], [2.962, 2.966, 20.279], [4.212, 3.285, 24.041], [5.359, 5.035, 24.469], [2.282, 9.12, 15.623], [5.891, 1.74, 18.925], [4.615, 6.568, 20.013], [6.799, 1.537, 22.946], [2.917, 1.534, 24.41], [2.919, 5.037, 24.411], [0.112, 5.034, 24.466], [9.464, 6.785, 24.046], [4.66, 5.141, 17.527], [8.332, 6.886, 20.323], [2.961, 6.781, 22.455], [7.117, 3.672, 18.622], [8.9, -0.271, 17.92], [8.21, 3.284, 22.464], [6.8, 5.036, 22.948], [5.359, 8.538, 24.468], [2.324, -0.228, 20.313], [1.016, -0.51, 18.749], [-0.336, 2.412, 16.004], [0.007, 8.6, 16.717], [5.516, -0.291, 15.591], [6.007, 6.58, 15.916], [7.396, -0.288, 16.655], [1.861, 7.851, 13.256], [6.494, 3.428, 13.333], [4.019, 3.673, 16.506], [4.305, 7.457, 11.153], [-0.224, 6.833, 15.015], [2.471, 3.979, 15.594], [4.856, 3.429, 19.875], [4.479, 2.02, 17.25], [0.353, 9.595, 11.396], [0.458, 4.468, 14.83], [8.227, 3.142, 14.824], [2.394, 0.552, 12.04], [3.425, 0.979, 14.419], [3.688, 10.031, 17.142], [3.711, 7.602, 13.056], [8.191, 0.268, 15.144], [7.964, 5.319, 16.468], [3.811, 5.54, 12.927], [0.795, 8.588, 14.78]]}, "run_times": ["melt and quench of 2 cells with the learned potential PET-MAD, 64 runs (168 atoms): 2,417 to 5,120 s each on 4 vCPUs (AMD EPYC, Intel Xeon).", "r²SCAN relaxation, 127 runs (168 atoms): 125 to 1,059 s each on 16 vCPUs (AMD EPYC, Intel Xeon).", "HSE06 single point, 4 runs (168 atoms): 414 to 1,059 s each on 16 vCPUs (AMD EPYC, Intel Xeon)."]}